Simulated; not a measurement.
{"formula": "C9H14Br2N4", "space_group": "P2_1/m", "property": "effective masses", "method": {"name": "r²SCAN+rVV10 without spin–orbit coupling or phonons, as the bare bands' conductivity masses, averaged over each edge's carriers at 300 K", "program": "The DFT code and BoltzTraP2 26.3.1"}, "notes": ["A carrier's mass is the harmonic mean over directions.", "The distance to the next band is the least at one k-point, among the states within 0.1 eV of the edge.", "A density-of-states mass gives the effective density of states at 300 K, and can lie under the conductivity mass where a band isn't parabolic.", "Spin–orbit coupling splits a degenerate valence top, and can make the holes' density-of-states mass lighter.", "Values are capped at 50 mₑ. A heavier mass is only rough, and the interpolation's noise can make it far too light.", "Coordinates of k are in the reciprocal axes of the conventional cell.", "The remaining notes are on the crystal's structure and ground state.", "In a crystal of molecules, the gap in r²SCAN+rVV10 was typically 35 to 45% narrower than by G₀W₀ in our tests."], "structure": {"cell": {"a": 4.583, "b": 11.171, "c": 11.652, "beta": 94.57}, "sites": [["C", "2e", 0.1581, 0.25, 0.1645], ["C", "4f", 0.335, 0.504, 0.8333], ["C", "4f", 0.3307, 0.0847, 0.6351], ["C", "4f", 0.3644, 0.083, 0.2846], ["C", "4f", 0.4759, 0.5965, 0.8897], ["H", "2e", -0.0124, 0.25, 0.2247], ["H", "2e", 0.0663, 0.25, 0.0748], ["H", "4f", 0.1761, 0.0603, 0.8592], ["H", "4f", 0.1803, 0.1468, 0.6714], ["H", "4f", 0.2144, 0.0326, 0.5667], ["H", "4f", 0.2471, 0.1042, 0.3589], ["H", "4f", 0.4563, 0.6334, 0.9746], ["H", "4f", 0.4885, 0.6337, 0.3983], ["N", "4f", 0.3356, 0.1435, 0.1851], ["N", "4f", 0.4392, 0.0027, 0.726], ["Br", "2e", 0.8393, 0.25, 0.8646], ["Br", "2e", 0.8461, 0.25, 0.4376]], "relaxed_in": "r²SCAN+rVV10", "starting_structure": "a measured one from the Crystallography Open Database"}, "values": {"electron_mass_mₑ": 5.4, "electron_masses_by_direction_mₑ": {"at 2° from the normal to the bc plane": 3.1, "along b": 5.9, "at 2° from c": 15}, "electron_density_of_states_mass_mₑ": 4.0, "effective_density_of_conduction_states_at_300_K_per_cm3": 2e+20, "conduction_bottom_at": "Γ", "distance_to_the_next_conduction_band_eV": 0.0, "hole_mass_mₑ": 4.2, "hole_masses_by_direction_mₑ": {"along a": 1.4, "along b": "over 50", "normal to the ab plane": "over 50"}, "hole_density_of_states_mass_mₑ": 9.5, "effective_density_of_valence_states_at_300_K_per_cm3": 7.4e+20, "valence_top_at": "zone-boundary point k = (0, 0.5, 0.5)", "distance_to_the_next_valence_band_eV": 0.0}, "ground_state": {"method": "r²SCAN+rVV10", "program": "dft", "energy_above_hull_meV_per_atom": 217, "magnetic_order": "none"}, "notes_on_the_results": {"notes": ["The valence band comes within 0.02 eV of its top at Γ too.", "Holes, whose edge lies at the zone-boundary point k = (0, 0.5, 0.5): 1.41 mₑ along a, 370 along b and 640 normal to the ab plane, with a harmonic mean of 4.22. Their band comes within 0.02 eV of that edge at Γ, where the gap counts as direct. Their density-of-states mass, with all bands and valleys, is 9.51 mₑ. Two bands meet at the edge, to within 5 meV.", "The remaining notes are on the crystal's structure and ground state.", "Its volume ends 7% smaller than in the measured structure from which it began. The calculation leaves out thermal and zero-point expansion."], "on_the_method": {"known_error": "We have no test on crystals of molecules or on bands as narrow as its electrons' and holes', whose masses depend strongly on the functional, and whose real carriers often hop as small polarons."}}, "run_times": {"this_property": ["r²SCAN+rVV10 single point with band energies, 6 runs (58 atoms, 20 k-points): from 8 s (bands at 1 k-point) to 50 s (bands at 320 k-points) on 16 vCPUs (AMD EPYC), summing to 2.5 min.", "BoltzTraP2, band interpolation and Boltzmann transport (58 atoms, 15 bands, 276 irreducible k-points): 5 s on 4 vCPUs (AMD EPYC).", "Together these used 40 vCPU-minutes."]}}